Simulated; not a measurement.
{"formula": "YRuBN", "space_group": "P4/nmm", "property": "Bader charges", "method": {"name": "r²SCAN, with Bader's analysis of the density", "program": "our DFT code", "known_error": "In our tests on over 100 crystals, our DFT code's and VASP's mean charges of an element differed by 0.01 e in the median, and by about 0.3 e at most, in perchlorates, where our DFT code's match a calculation with all the electrons."}, "notes": ["A Bader charge is not an oxidation state: in a salt it's usually smaller, and in an alloy it also counts how the atoms share the space.", "Our own script averages the atoms' charges, and gives any maximum of the density on a bond between two like atoms of a non-metal or metalloid to those atoms.", "Electrons between the atoms, as in an electride, count as an atom's unless the density has a maximum there."], "values": {"mean_charges_e": {"Y": 1.96, "Ru": -0.32, "B": 0.48, "N": -2.13}, "mean_basin_volumes_Å3": {"Y": 13.2, "Ru": 15.7, "B": 6.4, "N": 15.2}}, "structure": {"origin_choice": 2, "cell": {"a": 3.61, "c": 7.735}, "sites": [["Y", "2c", 0.25, 0.25, 0.3393], ["Ru", "2a", 0.75, 0.25, 0], ["B", "2c", 0.25, 0.25, 0.8306], ["N", "2c", 0.25, 0.25, 0.6386]], "relaxed_in": "r²SCAN", "starting_structure": "a calculated one from the Alexandria database"}, "ground_state": {"method": "r²SCAN", "program": "our DFT code", "energy_above_hull_meV_per_atom": 47, "magnetic_order": "none"}, "run_times": {"this_property": ["Our DFT code, r²SCAN single point with Bader charges (8 atoms, 968 k-points): 15 s on 4 vCPUs (AMD EPYC)."]}}